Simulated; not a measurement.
{"formula": "CuGaSiSe4", "space_group": "I-4", "property": "surface energy and band edges", "of": {"face": "(1 1 2)", "terminations": ["half a plane of Se, with 2 Se at 0.10 Å and CuGaSi at 0.82 Å beneath it as cut", "half a plane of Se, with CuGaSi at 2.28 Å beneath it as cut"]}, "method": {"name": "r²SCAN on a slab", "program": "dft"}, "notes": ["The cut leaves half of one plane on each side, and a face that ends in a whole plane can have very different values.", "The cut breaks 3.9 Cu–Se (2.42 Å) and 3.9 Ga–Se (2.43 Å) bonds per nm², for the two new faces together.", "The slab's two sides differ, so its energy and stress are their means, and any pair of numbers is in the order of the terminations.", "The slab is bare and stoichiometric. A learned potential (PET-OMat) chose its cut.", "The remaining notes are on the crystal's structure and ground state.", "r²SCAN puts Cu's and Ag's filled d levels too high, so such a compound's gap is typically 0.6 to 1.1 eV too narrow, and can close."], "caution": "Some of these results are doubtful; see the notes after them.", "structure": {"cell": {"a": 5.63, "c": 10.279}, "sites": [["Cu", "2a", 0, 0, 0], ["Ga", "2b", 0, 0, 0.5], ["Si", "2c", 0, 0.5, 0.25], ["Se", "8g", 0.2454, 0.2527, 0.1344]], "relaxed_in": "r²SCAN", "starting_structure": "a calculated one, made by putting other elements into a structure from the Materials Project or the Crystallography Open Database and relaxing it with the learned potential PET-OMat", "slab": {"atoms": 42, "thickness_A": 18.9, "surface_cell": {"a": 6.5, "b": 7.96, "gamma": 90.0}}}, "values": {"mean_surface_energy_J_per_m2": null, "ionisation_energy_eV": null, "electron_affinity_eV": null}, "ground_state": {"method": "r²SCAN", "program": "dft", "energy_above_hull_meV_per_atom": 8, "magnetic_order": "none"}, "notes_on_the_results": {"notes": ["As cut, the slab has an electric field inside, from a polar cut or from charge that passes between its sides, and it wasn't relaxed. Another termination of this face needn't have one. Such a field tilts a slab's levels, and makes its energy depend on its thickness. So its figures are unreliable, and none is given as a value."], "on_the_method": {"known_error": "None applies, since it gives no value."}}, "run_times": {"this_property": ["The learned potential PET-OMat, first guess at the structure, which DFT may not use (7 atoms): 10 s on 4 vCPUs (Intel Xeon).", "The learned potential PET-OMat, screening and relaxations of candidate slabs, 4 runs (at most 128 atoms): from 68 s (1 face) to 5.1 min (13 faces) on 16 vCPUs (AMD EPYC), summing to 9.2 min.", "r²SCAN single point, 16 runs: from 19 s (56 atoms, 2 k-points, cell with vacuum) to 2.5 min (42 atoms, 81 k-points, cell with vacuum) on 16 vCPUs (AMD EPYC), summing to 18 min.", "r²SCAN single point, 8 runs: from 9 s (7 atoms, 72 k-points) to 40 s (28 atoms, 8 k-points, cell with vacuum) on 4 vCPUs (AMD EPYC), summing to 2.5 min.", "r²SCAN relaxation in a fixed cell, 6 runs (cell with vacuum): from 22 s (28 atoms, 6 k-points, 5 steps) to 2.4 min (84 atoms, 6 k-points, 7 steps) on 16 vCPUs (AMD EPYC), summing to 5.8 min.", "r²SCAN single point with band energies, 3 runs (cell with vacuum): from 52 s (42 atoms, 16 k-points, bands at 20 k-points) to 3.8 min (84 atoms, 8 k-points, bands at 17 k-points) on 16 vCPUs (AMD EPYC), summing to 6.0 min.", "r²SCAN single point with band energies (7 atoms, 4×4×4 k-mesh, bands at 1 k-point): 7 s on 4 vCPUs (AMD EPYC).", "HSE06 single point (7 atoms, 4×4×4 k-mesh): 16 s on 16 vCPUs (AMD EPYC).", "HSE06 single point, 3 runs (cell with vacuum): from 42 s (28 atoms, 4 k-points) to 83 s (28 atoms, 6 k-points) on 16 vCPUs (AMD EPYC), summing to 3.4 min.", "Together these used 11 vCPU-hours.", "These runs were for 5 cuts of its faces together."]}}